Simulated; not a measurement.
{"formula": "TiS2Cl2", "space_group": "C2/m", "property": "electric field gradients and quadrupole couplings", "method": {"name": "r²SCAN+rVV10", "program": "dft", "known_error": "In our tests on 74 crystals, 83 quadrupole couplings of various elements lay typically 10% from the measured ones, and within 25% four times in five, though small ones can be far off."}, "notes": ["The gradients are for atoms at rest. Vzz is the tensor's principal value of largest size. A coupling is the size of eQVzz/h, for the isotope's tabulated quadrupole moment Q (Stone, IAEA, INDC(NDS)-0833, 2021). A site's number counts its element's sites in the structure's order."], "caution": "Some of these results are doubtful; see the notes after them.", "structure": {"cell": {"a": 6.213, "b": 11.277, "c": 6.584, "beta": 113.09}, "sites": [["Ti", "4g", 0, 0.1434, 0], ["S", "4i", 0.1448, 0, 0.3176], ["S", "4i", 0.324, 0, 0.1199], ["Cl", "8j", 0.2718, 0.2874, 0.2338]], "relaxed_in": "r²SCAN+rVV10", "starting_structure": "a calculated one from the Alexandria database"}, "values": {"sites": {"Ti": {"Vzz_1e21_V_per_m2": 1.81, "asymmetry": 0.56, "isotope": "49Ti", "quadrupole_coupling_size_MHz": 10.8, "highest_NQR_line_MHz": 2.24}, "S1": {"Vzz_1e21_V_per_m2": 18.5, "asymmetry": 0.01, "isotope": "33S", "quadrupole_coupling_size_MHz": 31.0, "highest_NQR_line_MHz": 15.5}, "S2": {"Vzz_1e21_V_per_m2": 18.9, "asymmetry": 0.05, "isotope": "33S", "quadrupole_coupling_size_MHz": 31.7, "highest_NQR_line_MHz": 15.8}, "Cl": {"Vzz_1e21_V_per_m2": 8.51, "asymmetry": 0.95, "Vzz_axis": "at 39° to its shortest bond (to Ti)", "isotope": "35Cl", "quadrupole_coupling_size_MHz": 16.8, "highest_NQR_line_MHz": 9.59}}}, "ground_state": {"method": "r²SCAN+rVV10", "program": "dft", "energy_above_hull_meV_per_atom": 9, "magnetic_order": "none"}, "notes_on_the_results": {"notes": ["By Löwdin's projections, Cl's p orbital along the axis of Vzz holds 1.71 electrons, and the two across it 1.85 each on average. These counts move charge from anions to cations, so they compare only between sites with like neighbours, and to about 0.03 electron. In our tests an imbalance of under 0.2 electron followed the gradient poorly.", "Where the asymmetry is near 1, Vzz's sign and axis say little.", "The remaining notes are on the crystal's structure and ground state.", "At its size, the gap in r²SCAN+rVV10 is typically 20 to 40% too narrow, by our tests, and can be under half the real one."]}, "run_times": {"this_property": ["r²SCAN+rVV10 single point with electric field gradients (10 atoms, 192 k-points): 10 s on 16 vCPUs (Intel Xeon).", "r²SCAN+rVV10 single point (10 atoms, 192 k-points): 11 s on 16 vCPUs (Intel Xeon).", "Together these used 5.6 vCPU-minutes."]}}